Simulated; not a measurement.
{"formula": "C16H14CdN4O2Se2", "space_group": "P2_1/c", "property": "orbital make-up of the electronic states", "method": {"name": "r²SCAN+rVV10, with Löwdin's projections of the states", "program": "our DFT code", "known_error": "In our tests on 61 crystals, our DFT code and VASP agreed within 0.05 eV on a centre and 1 point on a share nine times in ten, but another choice of orbitals often changes a share by 10 to 60% of itself, and typically moves a centre by 0.1 eV, or by 0.3 for an early metal's d and 0.7 for a metal's p."}, "notes": ["Our DFT code projects the states on free atoms' orbitals, made orthogonal by Löwdin's method, and our own script averages over energy, so counts and shares are approximate.", "A shell's centre is the mean energy of the middle 80% of its filled states, over all its element's atoms, and its marks are the means around their 10% and 90% points. Its count includes its share of the bonds, so a formally empty shell has one too.", "What a shell has below the lowest energy that is counted, as in the 2s bands of N, O and F, is left out, so its count can be short.", "In our tests against measurement (in arXiv:1505.05245 and arXiv:2007.11150), r²SCAN put the d states of Zn and Cd 1.6 to 3.2 eV too high.", "Energies are from the valence-band top, and states are counted down to −12 eV, or −17 for Cd 4d. A shell may have gaps between its marks, so its centre is a mean and needn't be a level. Weight in a distant band can pull a mark far out, and the centre too.", "The shares of the highest filled and the lowest empty state are means over any states that are degenerate with them. Those within 0.3 eV can differ, since a flatter band nearby can outweigh that state.", "The rest of the states lies in shells that aren't named, such as most elements' outer s, or in no orbital, as between the atoms. Most metals' empty p shells aren't projected on, so their neighbours' counts and shares take in part of that weight.", "These states are calculated without spin–orbit coupling, which would split Se 4p.", "The remaining notes are on the crystal's structure and ground state.", "The gap in r²SCAN+rVV10 is typically 20 to 30% too narrow, by our tests."], "values": {"filled_shells": {"Cd 4d": {"electrons_per_atom": 10.0, "centre_eV": -6.99, "lower_mark_eV": -7.7, "upper_mark_eV": -5.6}, "C 2p": {"electrons_per_atom": 2.7, "centre_eV": -5.04, "lower_mark_eV": -9.4, "upper_mark_eV": -1.8}, "O 2p": {"electrons_per_atom": 4.6, "centre_eV": -3.35, "lower_mark_eV": -6.7, "upper_mark_eV": -0.6}, "N 2p": {"electrons_per_atom": 3.7, "centre_eV": -3.98, "lower_mark_eV": -8.3, "upper_mark_eV": -0.9}, "H 1s": {"electrons_per_atom": 0.7, "centre_eV": -5.66, "lower_mark_eV": -9.7, "upper_mark_eV": -3.3}, "Se 4p": {"electrons_per_atom": 4.3, "centre_eV": -1.48, "lower_mark_eV": -5.8, "upper_mark_eV": -0.1}}, "shares_within_0.3_eV_of_the_valence_band_top_percent": {"Se 4p": 66, "N 2p": 19, "O 2p": 6, "C 2p": 5, "Cd 4d": 1, "the rest": 3}, "shares_within_0.3_eV_of_the_conduction_band_bottom_percent": {"C 2p": 73, "O 2p": 16, "N 2p": 4, "H 1s": 3, "the rest": 4}, "shares_of_the_highest_filled_state_percent": {"Se 4p": 74, "N 2p": 18, "C 2p": 3, "Cd 4d": 2, "O 2p": 1, "the rest": 2}, "shares_of_the_lowest_empty_state_percent": {"C 2p": 73, "O 2p": 14, "N 2p": 6, "H 1s": 2, "the rest": 4}}, "structure": {"cell": {"a": 5.914, "b": 17.997, "c": 8.48, "beta": 92.59}, "sites": [["Cd", "2a", 0, 0, 0], ["C", "4e", 0.0051, 0.227, 0.2475], ["C", "4e", 0.0365, 0.6638, 0.343], ["C", "4e", 0.1943, 0.2285, 0.3491], ["C", "4e", 0.2815, 0.1056, 0.2636], ["C", "4e", 0.3054, 0.6036, 0.0205], ["C", "4e", 0.3367, 0.1668, 0.3582], ["C", "4e", 0.4592, 0.6697, 0.032], ["C", "4e", 0.493, 0.0672, 0.8521], ["O", "4e", 0.4219, 0.7255, 0.9536], ["N", "4e", 0.0985, 0.1039, 0.1649], ["N", "4e", 0.3256, 0.5626, 0.5877], ["H", "4e", 0.1112, 0.7267, 0.7641], ["H", "4e", 0.1826, 0.6606, 0.4247], ["H", "4e", 0.1522, 0.6182, 0.9515], ["H", "4e", 0.2367, 0.2233, 0.921], ["H", "4e", 0.2617, 0.583, 0.1361], ["H", "4e", 0.3864, 0.0561, 0.2656], ["H", "4e", 0.3914, 0.558, 0.9624], ["Se", "4e", 0.2191, 0.073, 0.7553]], "relaxed_in": "r²SCAN+rVV10", "starting_structure": "a measured one from the Crystallography Open Database"}, "ground_state": {"method": "r²SCAN+rVV10", "program": "our DFT code", "energy_above_hull_meV_per_atom": 259, "magnetic_order": "none"}, "notes_on_the_results": {"notes": ["The remaining notes are on the crystal's structure and ground state.", "Its volume ends 7% smaller than in the measured structure from which it began. The calculation leaves out thermal and zero-point expansion."]}, "run_times": {"this_property": ["Our DFT code, r²SCAN+rVV10 single point with density of states (78 atoms, 45 k-points, 280-point k-mesh for the density of states): 3.2 min on 16 vCPUs (AMD EPYC)."]}}